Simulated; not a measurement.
{"material": "ZrO2 with Si on 3.12% of the cation sites, stress-free", "series": ["Fluorite oxides with 1 Si on cation sites, in a cell of 32 formula units, stress-free: the host changes", "ZrO2 with 1 X on cation sites, in a cell of 32 formula units, stress-free: the element X changes", "ZrO2 with n Si on cation sites, in a cell of 32 formula units, stress-free: the number n changes"], "method": "Plane-wave PAW DFT in our DFT code, with static nuclei, in a neutral periodic cell of 32 formula units, Zr31SiO64. Structures were searched with the learned potential PET-MAD, which also proposed the steps, and relaxed on r²SCAN+rVV10's forces at the k-point (¼, ¼, ¼). Values in r²SCAN, PBEsol and LDA are each relaxed again in that functional, on its own lattice, and HSE06's are single points on the r²SCAN+rVV10 structures. Energies, gaps and charges are taken on four k-points that include Γ, after a search for lower electronic states, which also tries spin in the main method, and in the others if the gap is narrow. A gap is between the last filled and the first empty level there, a defect's included. The smooth cutoff is centred at 570 eV, or 510 eV in HSE06. The cell's edges are free and its angles held, but for the monoclinic phase's own. The polar phase's long axis is a, its polar and spacer layers alternate along b, and its polar axis is c. Space groups are those of the pure oxides. Each phase was tested for a plateau by relaxing its atoms further, towards 0.001 eV/Å, and then its cell if they moved, and any fall of over 0.5 meV per formula unit was kept. The cations are in one fixed quasi-random arrangement. Coordinations are Hoppe's effective ones, with their weighted bond lengths. The search for the tetragonal phase leans against forms in which Hf and Zr lose their eighth bond, and of two searches for a sevenfold phase, one that keeps it whole is preferred to one that half collapses. Two cells' levels are lined up by the mean electrostatic potential at their O atoms. There is no vibrational, surface or interface energy.", "known_errors": ["The checks against measurements give mean differences, for r²SCAN+rVV10 unless another method is named. Our marks were set beforehand. A value's is in brackets, and changes between compositions or stresses have to be within 50% of their size, with 80% going the right way.", "The polar phase's lattice constants, against measured ones of HfO2 with Ce, Y or Zr and of ZrO2: 0.6% off on 16 values (mark 1%). This met our marks.", "The HSE06 gap, against a film of Hf0.5Zr0.5O2: 6% too high on 1 value (mark 10%). This met our marks.", "The tetragonal phase's energy over the monoclinic's at 0 K, against the heats of that change in hot HfO2 and ZrO2: 28% too high on 2 values (mark 30%); the change is 98% off. This missed our marks.", "Whether the dopants with which one lab found a high remanent polarisation (Y, La, Sr, Ba, Nd, Sm and Er) favour polar over monoclinic HfO2, at 6.25%, more than those with a low one (Al, Ga, In, Mg, Co and Ni): 42 of 42 pairs go the right way. This met our marks. The order within either group wasn't tested.", "Which way HfO2's phases move with more Y, Sr, Ba, Mg or Ce, against experiment: 5 of 6 go the right way. This met our marks. The wrong one is Mg's.", "Other dopants weren't checked, nor the effects of vacancies or strain.", "VASP's r²SCAN+rVV10 differs by 6% on 23 energies (of 36 meV per formula unit on average).", "In undoped crystals, on 33 energies (of 47 meV per formula unit on average), the differences from the RPA are 6% for r²SCAN+rVV10, 33% for r²SCAN, 13% for PBEsol, 35% for LDA and 50% for HSE06.", "A doped cell's stress-free phases are searched twice, the second time harder. So a lower form may remain.", "Another quasi-random arrangement of the dopants changed 84 energies between phases by 24% on average, and 28 meV per formula unit at most."], "energy_over_the_polar_phase_meV_per_formula_unit": {"monoclinic (P2₁/c)": {"r²SCAN+rVV10": -31.4, "r²SCAN": -47.7, "PBEsol": -49.8, "LDA": -37.2, "HSE06": -61.8, "methods_agree_on_the_sign": "yes"}, "antipolar orthorhombic (Pbca)": {"r²SCAN+rVV10": -0.7, "r²SCAN": 5.0, "PBEsol": 2.0, "LDA": -1.2, "HSE06": 8.9, "methods_agree_on_the_sign": "too close to tell"}, "tetragonal (P4₂/nmc)": {"r²SCAN+rVV10": -19.8, "r²SCAN": -14.7, "PBEsol": -13.6, "LDA": -31.9, "HSE06": -12.1, "methods_agree_on_the_sign": "yes"}}, "lowest_of_these": {"r²SCAN+rVV10": "monoclinic", "r²SCAN": "monoclinic", "PBEsol": "monoclinic", "LDA": "monoclinic", "HSE06": "monoclinic"}, "changes": {"from": "ZrO2, stress-free", "the monoclinic (P2₁/c) phase's energy over the polar phase's, in meV per formula unit": {"r²SCAN+rVV10": 2.8, "r²SCAN": 2.7, "PBEsol": 2.9, "LDA": 2.3, "HSE06": 0.9, "methods_agree_on_the_sign": "too close to tell"}, "the antipolar orthorhombic (Pbca) phase's energy over the polar phase's, in meV per formula unit": {"r²SCAN+rVV10": 13.1, "r²SCAN": 15.0, "PBEsol": 13.2, "LDA": 12.0, "HSE06": 16.3, "methods_agree_on_the_sign": "yes"}, "the tetragonal (P4₂/nmc) phase's energy over the polar phase's, in meV per formula unit": {"r²SCAN+rVV10": -46.6, "r²SCAN": -45.1, "PBEsol": -39.6, "LDA": -42.0, "HSE06": -43.8, "methods_agree_on_the_sign": "yes"}, "the polar phase's gap, in eV": {"r²SCAN+rVV10": -0.01, "r²SCAN": 0.01, "PBEsol": -0.04, "LDA": -0.06, "HSE06": 0.0, "methods_agree_on_the_sign": "too close to tell"}, "the polar phase's last filled and first empty levels, in eV": {"HSE06": [0.01, 0.01]}}, "phases": {"polar orthorhombic (Pca2₁)": {"search": "PET-MAD relaxed 67 starts, of which 67 kept this phase, and r²SCAN+rVV10 refined 3.", "r²SCAN+rVV10": {"a_b_c_A": [5.284, 5.049, 5.07], "volume_per_cation_site_A3": 33.81, "by_element": {"Si": {"coordination": 4.9, "bond_A": 1.789, "bader_charge_e": 3.28}, "Zr": {"coordination": 6.6, "bond_A": 2.139, "bader_charge_e": 2.69}, "O": {"coordination": 3.2, "bond_A": 2.117, "bader_charge_e": -1.35}}, "mean_anion_shifts_from_fluorite_A": {"tetragonal_along_a": 0.377, "polar_along_c": 0.256, "antipolar_along_c": 0.264}, "rms_shift_from_the_pure_phase_A": 0.13}, "r²SCAN": {"a_b_c_A": [5.303, 5.061, 5.084]}, "PBEsol": {"a_b_c_A": [5.267, 5.036, 5.057]}, "LDA": {"a_b_c_A": [5.22, 5.001, 5.019]}, "gap_eV": {"r²SCAN+rVV10": 4.39, "r²SCAN": 4.41, "PBEsol": 3.83, "LDA": 3.84, "HSE06": 5.52}}, "monoclinic (P2₁/c)": {"search": "PET-MAD relaxed 51 starts, of which 51 kept this phase, and r²SCAN+rVV10 refined 2.", "r²SCAN+rVV10": {"a_b_c_A": [5.338, 5.129, 5.184], "angles_deg": [90.0, 90.0, 99.2], "volume_per_cation_site_A3": 35.02, "by_element": {"Si": {"coordination": 4.9, "bond_A": 1.782, "bader_charge_e": 3.28}, "Zr": {"coordination": 6.6, "bond_A": 2.135, "bader_charge_e": 2.68}, "O": {"coordination": 3.3, "bond_A": 2.116, "bader_charge_e": -1.35}}}, "r²SCAN": {"a_b_c_A": [5.361, 5.147, 5.185], "angles_deg": [90.0, 90.0, 99.4]}, "PBEsol": {"a_b_c_A": [5.318, 5.119, 5.178], "angles_deg": [90.0, 90.0, 99.5]}, "LDA": {"a_b_c_A": [5.258, 5.074, 5.148], "angles_deg": [90.0, 90.0, 99.4]}, "gap_eV": {"r²SCAN+rVV10": 4.16, "r²SCAN": 4.23, "PBEsol": 3.6, "LDA": 3.52, "HSE06": 5.25}, "last_filled_and_first_empty_levels'_shifts_from_the_polar_phase_eV": {"HSE06": [0.05, -0.22]}}, "antipolar orthorhombic (Pbca)": {"search": "PET-MAD relaxed 51 starts, of which 51 kept this phase, and r²SCAN+rVV10 refined 4.", "r²SCAN+rVV10": {"a_b_c_A": [5.242, 5.021, 5.082], "volume_per_cation_site_A3": 33.44, "by_element": {"Si": {"coordination": 4.7, "bond_A": 1.767, "bader_charge_e": 3.27}, "Zr": {"coordination": 6.8, "bond_A": 2.147, "bader_charge_e": 2.69}, "O": {"coordination": 3.3, "bond_A": 2.122, "bader_charge_e": -1.35}}}, "r²SCAN": {"a_b_c_A": [5.251, 5.034, 5.097]}, "PBEsol": {"a_b_c_A": [5.231, 5.011, 5.07]}, "LDA": {"a_b_c_A": [5.194, 4.976, 5.028]}, "gap_eV": {"r²SCAN+rVV10": 4.08, "r²SCAN": 4.07, "PBEsol": 3.55, "LDA": 3.56, "HSE06": 5.19}, "last_filled_and_first_empty_levels'_shifts_from_the_polar_phase_eV": {"HSE06": [0.06, -0.27]}}, "tetragonal (P4₂/nmc)": {"search": "PET-MAD relaxed 51 starts, of which 51 kept this phase, and r²SCAN+rVV10 refined 2.", "r²SCAN+rVV10": {"a_b_c_A": [5.19, 5.074, 5.074], "volume_per_cation_site_A3": 33.41, "by_element": {"Si": {"coordination": 4.0, "bond_A": 1.677, "bader_charge_e": 3.3}, "Zr": {"coordination": 6.6, "bond_A": 2.15, "bader_charge_e": 2.7}, "O": {"coordination": 3.2, "bond_A": 2.12, "bader_charge_e": -1.36}}, "rms_shift_from_the_pure_phase_A": 0.14, "share_of_Hf_and_Zr_with_eight_bonds_of_those_that_vacancies_allow": 1}, "r²SCAN": {"a_b_c_A": [5.219, 5.084, 5.084]}, "PBEsol": {"a_b_c_A": [5.165, 5.063, 5.063]}, "LDA": {"a_b_c_A": [5.078, 5.031, 5.031]}, "gap_eV": {"r²SCAN+rVV10": 4.57, "r²SCAN": 4.58, "PBEsol": 3.99, "LDA": 4.03, "HSE06": 5.71}, "last_filled_and_first_empty_levels'_shifts_from_the_polar_phase_eV": {"HSE06": [-0.12, 0.08]}}, "non-polar orthorhombic (Pbcn)": {"search": "PET-MAD relaxed 51 starts, of which 49 kept this phase, and r²SCAN+rVV10 refined 2.", "not_found": "In r²SCAN+rVV10 it relaxed to a structure nearer to the tetragonal phase. It ended 0.14 Å rms from the pure tetragonal phase, with 0 atoms over 0.7 Å from its sites, and 4% of the way to the monoclinic phase. That end lies at -19.8 meV per formula unit from the polar phase."}}, "r²SCAN+rVV10_structure_of_the_polar_phase": {"cell_A": [[10.568, 0.0, 0.0], [0.0, 10.098, 0.0], [0.0, 0.0, 10.14]], "fractional_positions": {"Si": "0.0274 0.9891 0.0085", "Zr": "0.0156 0.0097 0.4972; 0.9897 0.2334 0.2368; 0.9794 0.2379 0.7540; 0.0150 0.5095 0.9994; 0.0120 0.5035 0.5016; 0.9875 0.7438 0.2499; 0.9848 0.7472 0.7508; 0.2389 0.0093 0.2488; 0.2263 0.0064 0.7587; 0.2660 0.2489 0.0082; 0.2646 0.2412 0.5022; 0.2343 0.5091 0.2530; 0.2318 0.5091 0.7474; 0.2651 0.7409 0.0011; 0.2628 0.7424 0.5005; 0.5113 0.0081 0.0008; 0.5134 0.0109 0.5000; 0.4901 0.2441 0.2520; 0.4810 0.2444 0.7494; 0.5166 0.5115 0.9975; 0.5160 0.5085 0.5005; 0.4858 0.7408 0.2514; 0.4822 0.7423 0.7484; 0.7357 0.0041 0.2480; 0.7290 0.0098 0.7463; 0.7621 0.2432 0.9966; 0.7690 0.2418 0.4936; 0.7387 0.5063 0.2480; 0.7368 0.5105 0.7487; 0.7653 0.7498 0.0015; 0.7658 0.7424 0.4992", "O": "0.1454 0.1435 0.1288; 0.1167 0.1444 0.3771; 0.1346 0.1459 0.6348; 0.0764 0.1104 0.8892; 0.0733 0.4046 0.1723; 0.1837 0.4096 0.4304; 0.0659 0.4084 0.6784; 0.1784 0.4030 0.9216; 0.1366 0.6440 0.1278; 0.1130 0.6416 0.3768; 0.1330 0.6450 0.6265; 0.1139 0.6455 0.8772; 0.0642 0.9131 0.1610; 0.1792 0.9051 0.4189; 0.0671 0.9074 0.6713; 0.1732 0.9097 0.9416; 0.3916 0.1100 0.1286; 0.3657 0.1070 0.3765; 0.3827 0.1062 0.6278; 0.3489 0.1142 0.8789; 0.3230 0.3451 0.1816; 0.4339 0.3402 0.4305; 0.3173 0.3447 0.6765; 0.4321 0.3450 0.9299; 0.3868 0.6077 0.1257; 0.3648 0.6074 0.3763; 0.3840 0.6084 0.6245; 0.3632 0.6068 0.8753; 0.3189 0.8422 0.1776; 0.4313 0.8419 0.4297; 0.3110 0.8419 0.6815; 0.4261 0.8457 0.9242; 0.6420 0.1396 0.1250; 0.6173 0.1423 0.3739; 0.6333 0.1476 0.6233; 0.5985 0.1414 0.8764; 0.5728 0.4074 0.1743; 0.6817 0.4076 0.4242; 0.5673 0.4119 0.6797; 0.6826 0.4114 0.9244; 0.6388 0.6434 0.1241; 0.6161 0.6424 0.3742; 0.6356 0.6442 0.6241; 0.6133 0.6478 0.8745; 0.5680 0.9060 0.1766; 0.6821 0.9096 0.4277; 0.5627 0.9091 0.6761; 0.6799 0.9111 0.9274; 0.9092 0.0938 0.0930; 0.8685 0.1057 0.3610; 0.8844 0.1069 0.6154; 0.8352 0.1344 0.8520; 0.8226 0.3345 0.1758; 0.9342 0.3403 0.4190; 0.8199 0.3487 0.6662; 0.9286 0.3507 0.9232; 0.8887 0.6062 0.1270; 0.8649 0.6075 0.3757; 0.8862 0.6111 0.6266; 0.8643 0.6207 0.8772; 0.8172 0.8369 0.1824; 0.9322 0.8438 0.4256; 0.8169 0.8432 0.6790; 0.9367 0.8703 0.9343"}}, "run_times": ["one phase's search with PET-MAD, and its r²SCAN+rVV10 relaxations in our DFT code, 5 runs (96 atoms): 187 to 324 s each on 4 vCPUs (AMD EPYC).", "one phase's search with PET-MAD, and its r²SCAN+rVV10 relaxations in our DFT code, 5 runs (96 atoms): 170 to 353 s each on 8 vCPUs (AMD EPYC).", "tighter r²SCAN+rVV10 relaxations of the phases in our DFT code, 4 runs (96 atoms): 94 to 119 s each on 8 vCPUs (Intel Xeon).", "r²SCAN+rVV10 single points in our DFT code, with a search for lower electronic states and Bader charges (96 atoms): 1,254 s on 8 vCPUs (AMD EPYC).", "the phases, bands and saddle relaxed again in r²SCAN, in our DFT code, with steps from PET-MAD (96 atoms): 2,595 s on 4 vCPUs (AMD EPYC).", "tighter r²SCAN relaxations of the phases in our DFT code (96 atoms): 189 s on 8 vCPUs (AMD EPYC).", "r²SCAN single points in our DFT code, with a search for lower electronic states (96 atoms): 392 s on 8 vCPUs (AMD EPYC).", "the phases, bands and saddle relaxed again in PBEsol, in our DFT code, with steps from PET-MAD (96 atoms): 2,006 s on 4 vCPUs (AMD EPYC).", "tighter PBEsol relaxations of the phases in our DFT code (96 atoms): 163 s on 8 vCPUs (Intel Xeon).", "PBEsol single points in our DFT code, with a search for lower electronic states (96 atoms): 93 s on 8 vCPUs (AMD EPYC).", "the phases, bands and saddle relaxed again in LDA, in our DFT code, with steps from PET-MAD (96 atoms): 2,450 s on 4 vCPUs (AMD EPYC).", "tighter LDA relaxations of the phases in our DFT code (96 atoms): 144 s on 8 vCPUs (AMD EPYC).", "LDA single points in our DFT code, with a search for lower electronic states (96 atoms): 102 s on 8 vCPUs (AMD EPYC).", "HSE06 single points in our DFT code, with a search for lower electronic states (96 atoms): 65 s on one H200.", "HSE06 single points in our DFT code, with a search for lower electronic states (96 atoms): 43 s on one H100."]}